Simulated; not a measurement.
{"formula": "RhCu4Au3", "space_group": "I4/mmm", "property": "relaxed structure and formation energy", "method": {"name": "r²SCAN", "program": "our DFT code", "known_error": "On alloys and other crystals with few anions or none in our tests, it missed measured formation enthalpies by 0.05 eV per atom and volumes by 1.5% on average. Its competing phases and elements may have used any of our builds. Put on one zero, their energies agreed within 0.13 meV per atom in nine of ten, but about one magnetic run in fifty ended in another state."}, "notes": ["A learned potential took the relaxation's first steps, and DFT finished it. No distortion of lower symmetry was looked for, except any that an order of spins or orbitals brings, so the crystal may be unstable against one.", "The values with spin–orbit coupling rest on a further run, with no atom moved. All the others leave it out. In our tests on six compounds, our DFT code and VASP differed by 0.01 eV per atom on average in the coupling's effect on the formation energy.", "The hull is built from a list of measured and predicted phases of these elements, in the same method. Most of those were relaxed by a learned potential and then loosely by DFT, which in a few left the potential's cell as it was.", "In our tests the cohesive energies of 22 transition metals missed by 0.4 eV per atom on average, and a compound carries its elements' errors in proportion.", "The states at the Fermi level are averaged over about 0.1 eV.", "A label such as Au1 counts that element's sites, in the structure's order.", "The formation energy is relative to fcc Rh, fcc Cu and fcc Au.", "Our list of phases has no other structure of this formula, so none was compared."], "values": {"formation_energy_eV_per_atom": -0.03, "energy_above_hull_meV_per_atom": 15, "cohesive_energy_eV_per_atom": 3.94, "band_gap_eV": 0.0, "states_at_fermi_level_per_eV_per_atom": 0.34, "unenhanced_sommerfeld_coefficient_mJ_per_K2_per_mol_of_atoms": 0.8, "density_g_per_cm3": 14.04, "volume_Å3_per_atom": 14.02, "magnetic_order": "none", "formation_energy_with_spin_orbit_eV_per_atom": -0.043, "band_gap_with_spin_orbit_eV": 0.0, "states_at_fermi_level_with_spin_orbit_per_eV_per_atom": 0.34, "dimensions_of_bonding": 3, "is_polar": false, "nearest_neighbours_Å": {"Cu–Au": 2.62, "Rh–Cu": 2.62}, "neighbours": {"Rh": "8 Cu at 2.62 Å and 4 Au at 2.85 Å [cuboctahedron]", "Cu": "2 Rh at 2.62 Å, 6 Au (2 at 2.62, 2 at 2.66 and 2 at 2.71 Å) and 4 Cu at 2.85 Å [cuboctahedron]", "Au1": "8 Cu at 2.62 Å and 4 Rh at 2.85 Å [cuboctahedron]", "Au2": "8 Cu (4 at 2.66 and 4 at 2.71 Å) and 4 Au at 2.85 Å [cuboctahedron]"}, "lowest_mixture_of_other_formulas": [{"formula": "CuAu", "space_group": "P4/mmm", "share_of_atoms": 0.625, "formation_energy_eV_per_atom": -0.055, "structure_is_from": "the Materials Project"}, {"formula": "Cu3Au", "space_group": "Pm-3m", "share_of_atoms": 0.25, "formation_energy_eV_per_atom": -0.041, "structure_is_from": "the Materials Project"}, {"formula": "Rh", "share_of_atoms": 0.125}], "energy_above_that_mixture_meV_per_atom": 15}, "structure": {"cell": {"a": 4.03, "c": 13.809}, "sites": [["Rh", "2a", 0, 0, 0], ["Cu", "8g", 0, 0.5, 0.1214], ["Au", "2b", 0, 0, 0.5], ["Au", "4e", 0, 0, 0.2472]], "relaxed_in": "r²SCAN", "before_relaxation": {"source": "a calculated one from the Alexandria database", "space_group": "I4/mmm", "cell": {"a": 4.088, "c": 13.929}, "sites": [["Rh", "2a", 0, 0, 0], ["Cu", "8g", 0, 0.5, 0.1215], ["Au", "2b", 0, 0, 0.5], ["Au", "4e", 0, 0, 0.2473]]}}, "notes_on_the_results": {"notes": ["No lower state came from starting with parallel or opposed spins."]}, "run_times": {"relaxation_and_ground_state": ["The learned potential PET-MAD, first guess at the structure, which DFT may not use (8 atoms): 9 s on 4 vCPUs (AMD EPYC).", "Our DFT code, r²SCAN single point, 7 runs: from 7 s (8 atoms, 288 k-points, light settings) to 21 s (16 atoms, 144 k-points, spin-polarised, light settings) on 4 vCPUs (AMD EPYC), summing to 86 s.", "Our DFT code, r²SCAN single point, 2 runs (16 atoms, 144 k-points, spin-polarised, light settings): 10 to 14 s each on 16 vCPUs (AMD EPYC).", "Our DFT code, r²SCAN relaxation (8 atoms, 400 k-points, 8 steps): 19 s on 4 vCPUs (AMD EPYC).", "Our DFT code, r²SCAN single point with band energies (8 atoms, 400 k-points, bands at 184 k-points): 25 s on 4 vCPUs (AMD EPYC).", "Our DFT code, r²SCAN single point with density of states (8 atoms, 147 k-points, 1,176-point k-mesh for the density of states): 13 s on 4 vCPUs (AMD EPYC).", "Our DFT code, r²SCAN+SOC single point with density of states (8 atoms, 147 k-points, 1,176-point k-mesh for the density of states): 15 s on 16 vCPUs (AMD EPYC).", "Together these used 21 vCPU-minutes."]}}